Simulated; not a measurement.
{"formula": "Sr2MgMoO6", "space_group": "I4/m", "property": "surface energy and band edges", "of": {"face": "(1 0 1)", "termination": "half a plane of Mg, with O at 1.02 Å beneath it as cut"}, "method": {"name": "r²SCAN on a slab, with HSE06 for the band edges that are marked so", "program": "dft", "known_error": "In our tests on ten faces, ionisation energies were on average 0.4 eV off in HSE06 and 0.8 in r²SCAN, and up to 1.1 and 1.7 too low (MgO), and seven faces' affinities 0.3 and 0.4 eV off on average, and up to 0.9 and 1.2; the surface energy is untested."}, "notes": ["The band edges are the crystal's own, and leave out the face's states in the gap.", "The cut leaves half of one plane on each side, and a face that ends in a whole plane can have very different values.", "The cut breaks 22.2 Sr–O (2.61 to 3.00 Å) and 11.1 Mg–O (2.06 Å) bonds per nm², for the two new faces together.", "The slab is bare and stoichiometric. A learned potential (PET-OMat) chose its cut and starting positions, from which r²SCAN relaxed it, with its middle held. A reconstruction may have been missed.", "The remaining notes are on the crystal's structure and ground state.", "A measured crystal that otherwise matches it is reported with a distortion to a lower symmetry, which the calculated one lacks.", "The gap in r²SCAN is typically 20 to 30% too narrow, by our tests."], "values": {"surface_energy_J_per_m2": 1.35, "ionisation_energy_eV": 4.57, "electron_affinity_eV": 2.01, "ionisation_energy_hse06_eV": 5.24, "electron_affinity_hse06_eV": 1.69, "gap_at_face_eV": 2.46, "filled_surface_states_above_valence_top_eV": 0.1, "tensile_surface_stress_averaged_over_directions_N_per_m": -1.2, "outer_atoms_move_out_from_slab_middle_A": {"Mg": -0.45}}, "structure": {"cell": {"a": 5.559, "c": 7.96}, "sites": [["Sr", "4d", 0, 0.5, 0.25], ["Mg", "2a", 0, 0, 0], ["Mo", "2b", 0, 0, 0.5], ["O", "4e", 0, 0, 0.259], ["O", "8h", 0.2239, 0.2946, 0]], "relaxed_in": "r²SCAN", "starting_structure": "a calculated one from the Materials Project", "slab": {"atoms": 100, "thickness_A": 22.8, "surface_cell": {"a": 5.56, "b": 9.71, "gamma": 90.0}}}, "ground_state": {"method": "r²SCAN", "program": "dft", "energy_above_hull_meV_per_atom": 0, "magnetic_order": "none"}, "run_times": {"this_property": ["The learned potential PET-OMat, first guess at the structure, which DFT may not use (10 atoms): 12 s on 4 vCPUs (AMD EPYC).", "The learned potential PET-OMat, screening and relaxations of candidate slabs, 3 runs (at most 128 atoms): from 90 s (1 face) to 8.8 min (12 faces) on 16 vCPUs (Intel Xeon), summing to 13 min.", "r²SCAN relaxation in a fixed cell, 6 runs (cell with vacuum): from 15 s (30 atoms, 9 k-points, 6 steps) to 66 s (100 atoms, 6 k-points, 8 steps) on 16 vCPUs (AMD EPYC), summing to 3.0 min.", "r²SCAN single point, 8 runs: from 6 s (20 atoms, 72 k-points) to 59 s (100 atoms, 12 k-points, cell with vacuum) on 16 vCPUs (AMD EPYC), summing to 3.1 min.", "r²SCAN single point, 5 runs: from 10 s (10 atoms, 108 k-points) to 30 s (40 atoms, 6 k-points, cell with vacuum) on 4 vCPUs (AMD EPYC), summing to 93 s.", "r²SCAN single point with band energies, 3 runs (cell with vacuum): from 45 s (50 atoms, 16 k-points, bands at 20 k-points) to 2.9 min (100 atoms, 12 k-points, bands at 22 k-points) on 16 vCPUs (AMD EPYC), summing to 4.5 min.", "r²SCAN single point with band energies (10 atoms, 4×4×4 k-mesh, bands at 1 k-point): 7 s on 4 vCPUs (AMD EPYC).", "HSE06 single point with band energies (10 atoms, 4×4×4 k-mesh, bands at 3 k-points): 14 s on 16 vCPUs (AMD EPYC).", "HSE06 single point, 3 runs (cell with vacuum): from 2.2 min (30 atoms, 9 k-points) to 41 min (60 atoms, 6 k-points) on 16 vCPUs (AMD EPYC), summing to 50 min.", "Together these used 20 vCPU-hours.", "These runs were for 3 cuts of its faces together."]}}